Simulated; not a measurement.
{"formula": "CoRh4", "space_group": "R-3m", "property": "magnetic moments under pressure", "method": {"name": "r²SCAN, from cells of slightly less and more volume with the shape and atoms relaxed, at 0 K", "program": "dft", "known_error": "In our tests of r²SCAN on three strongly magnetic metals, the net moment's fall with pressure was within 12% of the measured one in two of them, but three times too small in YFe₂, and in 29 crystals whose d ln m/d ln V was 1 or more, another meta-GGA found no magnetic order in half, and typically differed by a factor of two in the rest."}, "notes": ["The remaining notes are on the crystal's structure and ground state.", "r²SCAN puts the magnetic metals Cr, Fe and Co too low in energy beside many of their compounds, so one that has been made can seem unstable, most of all where that element is among its competing phases.", "r²SCAN can give a metal moments that are too large, or that the real one lacks, and can choose the wrong order."], "caution": "Some of these results are doubtful; see the notes after them.", "values": {"log_moment_slope_with_log_volume": 1.44, "hydrostatic_bulk_modulus_GPa": 257}, "structure": {"cell": {"a": 2.668, "c": 32.337}, "sites": [["Co", "3a", 0, 0, 0], ["Rh", "6c", 0, 0, 0.2004], ["Rh", "6c", 0, 0, 0.3971]], "relaxed_in": "r²SCAN", "starting_structure": "a calculated one from the Alexandria database"}, "ground_state": {"method": "r²SCAN", "program": "dft", "energy_above_hull_meV_per_atom": 42, "magnetic_order": "ferromagnetic", "kind_of_order_is_decided_in_this_method": false}, "notes_on_the_results": {"notes": ["With 2% less and more volume (steps of 0.02 in ln V), and the shape and atoms relaxed, in the same magnetic order, the pressure changes by +5.41 and −4.87 GPa, which is a bulk modulus of 257 GPa. Each 1% of volume changes a by 0.33% and c by 0.33%.", "The integral of the spin density's size, which is 0.69 μB per atom, changes by −2.90% when squeezed and by +2.86% when stretched, so d ln m/d ln V is 1.44. The net moment changes by −0.063 and +0.068 μB per formula unit.", "Its elastic constants didn't settle whether the structure is mechanically stable, and these results are for it with its symmetry kept.", "The remaining notes are on the crystal's structure and ground state.", "The magnetic order is undecided, since the lowest states are too close to rank with confidence."]}, "run_times": {"this_property": ["r²SCAN relaxation in a fixed cell, 5 runs (5 atoms, 1,568 k-points, spin-polarised): from 7 s (1 step) to 21 s (3 steps) on 16 vCPUs (AMD EPYC), summing to 76 s."]}}